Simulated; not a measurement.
{"formula": "Tl2Np2HfS6", "space_group": "C2/m", "property": "effective masses", "method": {"name": "r²SCAN+rVV10 without spin–orbit coupling or phonons, as the bare bands' conductivity masses, averaged over each edge's carriers at 300 K", "program": "The DFT code and BoltzTraP2 26.3.1"}, "notes": ["A carrier's mass is the harmonic mean over directions.", "The distance to the next band is the least at one k-point, among the states within 0.1 eV of the edge.", "The masses are averaged over magnetic domains.", "The moments are held in their order, which a real crystal may have lost at 300 K. Another order, even of nearly the same energy, can halve or double a heavy mass.", "Values are capped at 50 mₑ. A heavier mass is only rough, and the interpolation's noise can make it far too light.", "In reality an actinide's 5f bands are much changed by spin–orbit coupling and by correlation, which are left out, so the figures for any edge that is made of them are only a rough guide.", "The remaining notes are on the crystal's structure and ground state.", "A partly filled 5f shell has several states in r²SCAN, and a calculation can end in one that is up to 0.1 eV per atom above the lowest, with another gap and another ranking of the magnetic orders.", "The ground state's moments on neptunium are the spins alone, without the orbital moments that spin–orbit coupling brings. The real moments on neptunium, and their order, may be quite different, or they may vanish.", "r²SCAN puts the filled 5f levels of neptunium too high and the empty ones too low, so the real gap may be much wider than r²SCAN's.", "With spin–orbit coupling a gap in r²SCAN+rVV10 is usually too narrow, so it needn't be nearer the real one than the gap without.", "r²SCAN+rVV10 can choose the wrong magnetic order, or give one to a crystal that really has none."], "caution": "Some of these results are doubtful; see the notes after them.", "values": {"electron_mass_mₑ": 1.1, "electron_masses_by_direction_mₑ": {"along b": 0.6, "at 3° from a": 1.5, "at 3° from the normal to the ab plane": 3.0}, "electron_density_of_states_mass_mₑ": 2.9, "effective_density_of_conduction_states_at_300_K_per_cm3": 1.3e+20, "distance_to_the_next_conduction_band_of_its_spin_eV": 0.04, "hole_mass_mₑ": 8.8, "hole_masses_by_direction_mₑ": {"along b": 5.7, "along a": 6.3, "normal to the ab plane": "over 50"}, "hole_density_of_states_mass_mₑ": 7.6, "effective_density_of_valence_states_at_300_K_per_cm3": 5.2e+20, "distance_to_the_next_valence_band_of_its_spin_eV": 0.0}, "structure": {"cell": {"a": 6.901, "b": 11.837, "c": 7.758, "beta": 107.58}, "sites": [["Tl", "4g", 0, 0.1713, 0], ["Np", "4h", 0, 0.3339, 0.5], ["Hf", "2c", 0, 0, 0.5], ["S", "4i", 0.2377, 0, 0.3008], ["S", "8j", 0.2219, 0.1545, 0.6957]], "relaxed_in": "r²SCAN+rVV10", "starting_structure": "a calculated one from the Alexandria database"}, "ground_state": {"method": "r²SCAN+rVV10", "program": "dft", "energy_above_hull_meV_per_atom": 51, "magnetic_order": "antiferromagnetic"}, "notes_on_the_results": {"notes": ["Holes: 5.73 mₑ along b, 6.29 along a and 120 normal to the ab plane, with a harmonic mean of 8.77. Their density-of-states mass, with all bands and valleys, is 7.59 mₑ. At the edge's own wavevector, the next band of its spin lies 0.05 eV lower. Among the states within 0.1 eV of the edge, that vertical distance falls to zero.", "The gap of these bands, 1.04 eV, is well under HSE06's, 1.89, so their edges may be other states than the real ones, or have other shapes.", "The magnetic cell is twice as large as the crystal's primitive cell. That folds the bands, so the next band can be the same one, brought from another wavevector."], "on_the_method": {"known_error": "We have no test on magnets or on bands as narrow as its holes', whose masses depend strongly on the functional, and whose real carriers often hop as small polarons."}}, "run_times": {"this_property": ["r²SCAN+rVV10 single point with band energies, with its SCF unconverged, 14 runs (22 atoms, 90 k-points, spin-polarised): from 4.1 min (bands at 320 k-points) to 32 min (bands at 46 k-points) on 16 vCPUs, summing to 3.2 h.", "r²SCAN+rVV10 single point with band energies, 7 runs (22 atoms, 90 k-points, spin-polarised): from 9.9 min (bands at 42 k-points) to 27 min (bands at 289 k-points) on 32 vCPUs (Intel Xeon), summing to 1.8 h.", "BoltzTraP2, band interpolation and Boltzmann transport (22 atoms, 24 bands, 611 irreducible k-points): 42 s on 4 vCPUs (AMD EPYC).", "Together these used 111 vCPU-hours."]}}